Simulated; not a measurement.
{"formula": "Sc2Au6In", "space_group": "C2/m", "property": "orbital make-up of the electronic states", "method": {"name": "r²SCAN, with Löwdin's projections of the states", "program": "our DFT code", "known_error": "In our tests on 61 crystals, our DFT code and VASP agreed within 0.05 eV on a centre and 1 point on a share nine times in ten, but another choice of orbitals often changes a share by 10 to 60% of itself, and typically moves a centre by 0.1 eV, or by 0.3 for an early metal's d and 0.7 for a metal's p."}, "notes": ["Our DFT code projects the states on free atoms' orbitals, made orthogonal by Löwdin's method, and our own script averages over energy, so counts and shares are approximate.", "A shell's centre is the mean energy of the middle 80% of its filled states, over all its element's atoms, and its marks are the means around their 10% and 90% points. Its count includes its share of the bonds, so a formally empty shell has one too.", "Energies are from the Fermi level, and states are counted down to −12 eV, or −17 for Sc 3d, In 5s and In 5p. A shell may have gaps between its marks, so its centre is a mean and needn't be a level. Weight in a distant band can pull a mark far out, and the centre too.", "Densities of states are of both spins, and are converged to about 5%, except beside narrow peaks and in dips. Those at the Fermi level are averaged over about 0.1 eV, so beside a steep edge they take in its tail.", "The rest of the states lies in shells that aren't named, such as most elements' outer s, or in no orbital, as between the atoms. Most metals' empty p shells aren't projected on, so their neighbours' counts and shares take in part of that weight.", "The d shell of Sc is wide enough to take in part of the neighbours' states, so its weight in the filled states and at the Fermi level can be too high.", "These states are calculated without spin–orbit coupling, which would split Au 5d and In 5p."], "structure": {"cell": {"a": 5.016, "b": 15.194, "c": 5.029, "beta": 119.25}, "sites": [["Sc", "4g", 0, 0.1643, 0], ["Au", "4i", 0.3323, 0, 0.1721], ["Au", "8j", 0.1619, 0.3293, 0.3246], ["In", "2c", 0, 0, 0.5]], "relaxed_in": "r²SCAN", "starting_structure": "a calculated one from the Alexandria database"}, "values": {"filled_shells": {"Sc 3d": {"electrons_per_atom": 1.9, "centre_eV": -2.58, "lower_mark_eV": -6.1, "upper_mark_eV": -0.3}, "Au 5d": {"electrons_per_atom": 9.6, "centre_eV": -4.8, "lower_mark_eV": -6.2, "upper_mark_eV": -3.3}, "In 5s": {"electrons_per_atom": 1.3, "centre_eV": -6.13, "lower_mark_eV": -8.9, "upper_mark_eV": -1.0}, "In 5p": {"electrons_per_atom": 2.6, "centre_eV": -3.77, "lower_mark_eV": -7.1, "upper_mark_eV": -0.5}}, "states_at_the_fermi_level_per_eV_per_atom": 0.31, "mean_states_per_eV_per_atom_in_ranges_from_the_fermi_level": {"−1.5 to 0 eV": 0.38, "−0.3 to 0 eV": 0.43, "0 to 0.3 eV": 0.27, "0 to 1.5 eV": 0.34}, "shares_at_the_fermi_level_percent": {"Sc 3d": 41, "In 5p": 13, "Au 5d": 10, "In 5s": 2, "the rest": 34}, "states_at_the_fermi_level_per_eV_per_atom_of_its_element": {"Sc 3d": 0.58, "Au 5d": 0.048, "In 5s": 0.068, "In 5p": 0.36}}, "ground_state": {"method": "r²SCAN", "program": "our DFT code", "energy_above_hull_meV_per_atom": 48, "magnetic_order": "none"}, "notes_on_the_results": {"notes": ["Within 1.5 eV of the Fermi level the density of states, per eV and atom and averaged over about 0.1 eV, is highest (0.62) at the upper end of that range. Within 1.5 eV of the Fermi level it is lowest (0.26) at +0.15 eV."]}, "run_times": {"this_property": ["Our DFT code, r²SCAN single point with density of states (9 atoms, 648 k-points, 3,840-point k-mesh for the density of states): 68 s on 16 vCPUs (AMD EPYC)."]}}